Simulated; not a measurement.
{"formula": "Sr7Hf(BO3)6", "space_group": "R-3", "property": "point defect", "of": {"defect": "Hf on Sr's site", "site": ["Sr", "3a", 0, 0, 0]}, "method": {"name": "HSE06 supercell at one k-point, with the atoms held where r²SCAN left them after a search in PBEsol, and corrected for its size", "program": "VASP 6.6.1, with our DFT code for the band gap and the permittivities, and pydefect 0.10.1 for the correction"}, "notes": ["Charges from +2 to 0 were calculated, in a supercell of 64 atoms whose images lie 9.6 Å apart. There, at one mean-value k-point, away from Γ, VASP relaxed twelve defect structures with PBEsol, and then, with r²SCAN, the best at each charge that the defect held. A relaxation stops, often at its first step in the second functional, once it is predicted to gain under 4 meV more in the first or 8 meV in the second, and that gain is counted. One that runs out of steps may have up to 50 meV left. The size correction (after Kumagai and Oba) uses a static permittivity of 10.5 to 11.1 by axis. Of two sites it is on the one that is lowest at a charge of +2, by 1.17 eV in PBEsol. Its other charges were started only there, and on another site its levels may differ.", "Only the nearest neighbours are listed, so longer bonds may be left out.", "The remaining notes are on the crystal's structure and ground state.", "The gap in r²SCAN is typically 20 to 30% too narrow, by our tests."], "caution": "Some of these results are doubtful; see the notes after them.", "values": {"host_band_gap_eV": 6.12, "stable_charges": null, "transition_levels": [{"charges": "+2/0", "above_valence_band_eV": null, "below_conduction_band_eV": null}]}, "structure": {"cell": {"a": 12.497, "c": 9.413}, "sites": [["Sr", "3a", 0, 0, 0], ["Sr", "18f", 0.0406, 0.4628, 0.316], ["Hf", "3b", 0, 0, 0.5], ["B", "18f", 0.0553, 0.1988, 0.2429], ["O", "18f", 0.0067, 0.7428, 0.7992], ["O", "18f", 0.0399, 0.1561, 0.3844], ["O", "18f", 0.0475, 0.8669, 0.1581]], "relaxed_in": "r²SCAN", "starting_structure": "a calculated one from the Materials Cloud three-dimensional crystals database, as copied in the data set Massive Atomic Diversity"}, "ground_state": {"method": "r²SCAN", "program": "our DFT code", "energy_above_hull_meV_per_atom": 0, "magnetic_order": "none"}, "notes_on_the_results": {"notes": ["VASP then ran HSE06 on three of the defect's structures and on the perfect cell, with the atoms held. Those are the states that were stable in r²SCAN or might become so, with any other spin that lay lowest in PBEsol but that neither of the two could hold, and the hybrid hasn't tested any other charge. The valence-band top is the perfect cell's highest level, moved by r²SCAN's step from its k-point to the true top, and the gap of 6.1 eV is HSE06's by our DFT code. These values leave out spin–orbit coupling, which hardly changes the ground state's gap.", "As the Fermi level rises through the gap, the defect's charge seems to go from +2 to 0. (+2/0) isn't settled: at a charge of +1, the study in r²SCAN, with self-interaction taken out, traps its electron, and the hybrid binds it less than that study does, and by under 0.6 eV if at all, on a structure from that study. Whatever that state's energy, the charges +2 and 0 cross 5.26 eV above the valence-band top and 0.87 eV below the conduction-band bottom. The charge of 0 may not be stable at all, since the state at a charge of +1 may lie lower. No negative state was found to be stable in the gap.", "Counting from the valence-band top, the study from r²SCAN's energies, in the same gap, has (+2/+1) at 4.71 eV; (+1/0) unsettled at 5.77 eV. That study's energy at a charge of +1 isn't plain r²SCAN's, whose self-interaction tends to spread a carrier. The trapped electron's energy is taken from its orbital, as calculated in the same structure without that carrier. Not all of that study's levels are settled.", "At a charge of +2, it has 6 O at 2.10 Å, where Sr had 6 O at 2.51 Å. At a charge of 0, it has 6 O at 2.05 to 2.27 Å, where Sr had 6 O at 2.51 Å, and lies 0.4 Å off the site.", "With self-interaction taken out, the study in r²SCAN traps an electron 1.41 eV from the conduction-band bottom, at a charge of +1. Methods can differ by half an eV or more on such a carrier, even on one structure.", "Where Hf has a partly filled d or f shell, its levels are less sure, since its structures and spins come from semilocal functionals, and a hybrid too can misplace such a shell. No run was made at a negative charge, since the search stops where PBEsol shows no level of the defect's own for more electrons, so such a state isn't ruled out.", "These further numbers aren't settled. A state at a charge of +1 isn't counted, since a carrier is bound less than in r²SCAN with its self-interaction taken out. If it is counted, then by HSE06's own states, at +2, +1 and 0, the metastable (+2/+1) lies 0.48 eV below the conduction-band bottom.", "HSE06 often makes so wide a gap too narrow, by a few tenths of an eV or, in the widest, by over 2 eV, so levels may lie further from one edge or both than is given, and one just inside the true gap may be missed."], "on_the_method": {"known_error": "This sort of defect wasn't checked systematically, but donors' levels deeper than 0.1 eV were 0.3 eV from measured ones on average, and anion vacancies' 0.5 eV."}}, "run_times": {"this_property": ["Our DFT code, HSE06 single point with band energies (32 atoms, 3×3×3 k-mesh, bands at 1 k-point): 1.9 min on 16 vCPUs (AMD EPYC).", "Our DFT code, r²SCAN single point with band energies (32 atoms, 54 k-points, bands at 4 k-points): 10 s on 16 vCPUs (AMD EPYC).", "Our DFT code, r²SCAN DFPT Γ-point phonons, permittivity and Born charges with their ground state (32 atoms, 3×3×3 k-mesh, further k-points of its own for the field's response): 76 s on 16 vCPUs (AMD EPYC).", "pydefect, finite-size charge corrections, 17 runs: 2 to 5 s each on 4 vCPUs (AMD EPYC), summing to 45 s.", "Its runs, timed or not, include those on the perfect crystal, and the semilocal search for the defect's structures."]}}